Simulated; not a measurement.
{"formula": "C12H13ClN2O", "space_group": "Pmn2_1", "property": "band gap", "method": {"name": "HSE06, without phonons or spin–orbit coupling, but for the values that name the coupling", "program": "dft", "known_error": ""}, "notes": ["Coordinates of k are in the reciprocal axes of the conventional cell."], "caution": "The crystal's structure or ground state is in some doubt; see the notes after the results.", "values": {"band_gap_eV": 3.85, "gap_type": "indirect, but nearly direct", "valence_top_at": "zone-boundary point k = (0, 0.5, 0)", "conduction_bottom_at": "Γ", "least_direct_gap_eV": 3.86, "least_direct_gap_at": "Γ", "band_gap_with_spin_orbit_eV": 3.85}, "structure": {"cell": {"a": 6.587, "b": 12.255, "c": 7.109}, "sites": [["C", "2a", 0, 0.0066, -0.0552], ["C", "2a", 0, 0.3646, 0.3614], ["C", "2a", 0, 0.4815, 0.3094], ["C", "2a", 0, 0.5666, 0.4368], ["C", "2a", 0, 0.6078, 0.0508], ["C", "2a", 0, 0.6733, 0.3718], ["C", "2a", 0, 0.7684, 0.5], ["C", "2a", 0, 0.8014, 0.1062], ["C", "4b", 0.1826, 0.9546, -0.0146], ["C", "4b", 0.1839, 0.8514, 0.0665], ["H", "2a", 0, 0.088, 0.8845], ["H", "2a", 0, 0.3554, 0.5139], ["H", "2a", 0, 0.4403, 0.0259], ["H", "2a", 0, 0.5511, 0.5866], ["H", "2a", 0, 0.7413, 0.6455], ["H", "4b", 0.1351, 0.8177, 0.4735], ["H", "4b", 0.1333, 0.3247, 0.301], ["H", "4b", 0.1763, 0.1904, 0.6021], ["H", "4b", 0.1748, 0.0055, 0.4531], ["O", "2a", 0, 0.6251, 0.8822], ["N", "2a", 0, 0.5048, 0.1247], ["N", "2a", 0, 0.6921, 0.1838], ["Cl", "2a", 0, 0.3125, 0.8606]], "relaxed_in": "r²SCAN+rVV10", "starting_structure": "a measured one from the Crystallography Open Database"}, "ground_state": {"method": "r²SCAN+rVV10", "program": "dft", "energy_above_hull_meV_per_atom": 173, "band_gap_eV": 2.96, "magnetic_order": "none"}, "notes_on_the_results": {"notes": ["At their nearest, the two edges' k-points lie 0.26 Å⁻¹ apart.", "Spin–orbit coupling doesn't change the gap in r²SCAN on this structure, and so is taken not to change HSE06's.", "The remaining notes are on the crystal's structure and ground state.", "The crystal's relaxation moved far from the starting structure.", "Its volume ends 6% smaller than in the measured structure from which it began. The calculation leaves out thermal and zero-point expansion."]}, "run_times": {"this_property": ["HSE06 single point with band energies (58 atoms, 18 k-points, bands at 6 k-points): 23 s on 32 vCPUs (AMD EPYC).", "r²SCAN single point (58 atoms, 18 k-points): 26 s on 4 vCPUs (AMD EPYC).", "r²SCAN single point (58 atoms, 72 k-points): 21 s on 16 vCPUs (AMD EPYC).", "r²SCAN single point with band energies, 2 runs (58 atoms, 18 k-points): 12 s (bands at 8 k-points) and 22 s (bands at 48 k-points) on 16 vCPUs.", "r²SCAN+SOC single point with band energies (58 atoms, 18 k-points, with a search for the band edges over many further k-points): 2.3 min on 16 vCPUs (Intel Xeon).", "Together these used 65 vCPU-minutes.", "Of these, the runs added for a study of the band edges with spin–orbit coupling (methods run: r²SCAN, r²SCAN+SOC) used 53 vCPU-minutes.", "A calculation may also rest on runs that weren't added for it."]}}